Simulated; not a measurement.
{"formula": "TiTaPd", "space_group": "P4/nmm", "property": "plasma frequency and Fermi velocity", "method": {"name": "r²SCAN", "program": "The DFT code and BoltzTraP2 26.3.1", "known_error": "In our tests on 28 metals, its plasma frequencies missed the measured ones by 13% in the median and were mostly too high, most of all in the magnets Fe and FeSn, at 1.7 and 2.6 times the measured."}, "notes": ["BoltzTraP2 interpolated the bands from 207 irreducible k-points. The sums over the Fermi surface are at 300 K, without spin–orbit coupling. The plasma frequency is Drude's, unscreened. All electrons are taken to have one mean free path λ, which isn't calculated. Correlations that make electrons heavier are left out."], "structure": {"origin_choice": 2, "cell": {"a": 2.863, "c": 11.947}, "sites": [["Ti", "2c", 0.25, 0.25, 0.0803], ["Ta", "2c", 0.25, 0.25, 0.4072], ["Pd", "2c", 0.25, 0.25, 0.7638]], "relaxed_in": "r²SCAN", "starting_structure": "a calculated one from the Alexandria database"}, "values": {"plasma_frequency_eV": 4.3, "rms_fermi_velocity_1e5_m_per_s": 4.03, "resistivity_times_mean_free_path_1e-16_ohm_m2": 11.8, "lowest_plasma_frequency_eV": 3.76, "highest_plasma_frequency_eV": 4.54, "resistivity_times_mean_free_path_along_best_axis_1e-16_ohm_m2": 10.6, "resistivity_times_mean_free_path_along_worst_axis_1e-16_ohm_m2": 15.1}, "ground_state": {"method": "r²SCAN", "program": "dft", "energy_above_hull_meV_per_atom": 50, "magnetic_order": "none"}, "notes_on_the_results": {"notes": ["The plasma frequency is 4.54 eV in the ab plane and 3.76 along c, with a root mean square of 4.30. On their own k-mesh, these sums have 0.71 states per eV and atom at the Fermi level.", "The resistivity times λ is 10.6 × 10⁻¹⁶ Ω m² in the ab plane and 15.1 along c, with a harmonic mean of 11.8."]}, "run_times": {"this_property": ["r²SCAN single point with band energies, 3 runs (6 atoms, 484 k-points): from 15 s (bands at 90 k-points) to 28 s (bands at 320 k-points) on 4 vCPUs (AMD EPYC), summing to 62 s.", "BoltzTraP2, band interpolation and Boltzmann transport, 2 runs (6 atoms, 6 bands): 4 s (90 irreducible k-points) and 6 s (207 irreducible k-points) on 4 vCPUs (AMD EPYC).", "Together these used 4.8 vCPU-minutes."]}}